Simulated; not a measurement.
{"formula": "YAgTeS", "space_group": "P2_1", "property": "relaxed structure and formation energy", "method": {"name": "r²SCAN+rVV10", "program": "dft"}, "notes": ["A learned potential took the relaxation's first steps, and DFT finished it. No distortion of lower symmetry was looked for, except any that an order of spins or orbitals brings, so the crystal may be unstable against one.", "The values with spin–orbit coupling rest on a further run, with no atom moved. All the others leave it out.", "The hull is built from a list of measured and predicted phases of these elements, in the same method. Most of those were relaxed by a learned potential and then loosely by DFT, which in a few left the potential's cell as it was.", "In our tests the cohesive energies of 22 transition metals missed by 0.4 eV per atom on average, and a compound carries its elements' errors in proportion.", "Our list of phases has no other structure of this formula, so none was compared.", "r²SCAN+rVV10 puts Cu's and Ag's filled d levels too high, so such a compound's gap is typically 0.6 to 1.1 eV too narrow, and can close."], "values": {"formation_energy_eV_per_atom": -1.301, "energy_above_hull_meV_per_atom": 92, "cohesive_energy_eV_per_atom": 4.57, "band_gap_eV": 1.06, "gap_is_direct": true, "least_direct_gap_eV": 1.06, "density_g_per_cm3": 5.85, "volume_Å3_per_atom": 25.29, "magnetic_order": "none", "formation_energy_with_spin_orbit_eV_per_atom": -1.296, "band_gap_with_spin_orbit_eV": 1.0, "least_direct_gap_with_spin_orbit_eV": 1.01, "dimensions_of_bonding": 3, "is_polar": true, "nearest_neighbours_Å": {"Ag–S": 2.65, "Y–S": 2.73, "Ag–Te": 2.78}, "neighbours": {"Ag": "2 S at 2.65 and 2.72 Å, 2 Te at 2.78 and 2.79 Å and 2 Y at 3.33 and 3.39 Å [AgS₂Te₂, with angles of 96 to 129°]", "Y": "3 S (1 at 2.73, 1 at 2.74 and 1 at 2.79 Å), 3 Te (1 at 3.07, 1 at 3.08 and 1 at 3.10 Å) and 2 Ag at 3.33 and 3.39 Å [YS₃Te₃ octahedron, angles 79 to 103°]", "Te": "2 Ag at 2.78 and 2.79 Å and 3 Y (1 at 3.07, 1 at 3.08 and 1 at 3.10 Å)", "S": "2 Ag at 2.65 and 2.72 Å and 3 Y (1 at 2.73, 1 at 2.74 and 1 at 2.79 Å)"}, "lowest_mixture_of_other_formulas": [{"formula": "Y2S3", "space_group": "Pnma", "share_of_atoms": 0.417, "formation_energy_eV_per_atom": -2.427, "structure_is_from": "the Materials Project"}, {"formula": "Ag2Te", "space_group": "P2_1/c", "share_of_atoms": 0.375, "formation_energy_eV_per_atom": -0.081, "structure_is_from": "the Materials Project"}, {"formula": "Y2Te3", "space_group": "Fddd", "share_of_atoms": 0.208, "formation_energy_eV_per_atom": -1.685, "structure_is_from": "the Materials Project"}], "energy_above_that_mixture_meV_per_atom": 92}, "structure": {"cell": {"a": 4.334, "b": 6.839, "c": 6.831, "beta": 92.01}, "sites": [["Ag", "2a", 0.0036, 0, 0.2494], ["Y", "2a", 0.2254, 0.4734, 0.2917], ["Te", "2a", 0.2919, 0.1912, 0.944], ["S", "2a", 0.2567, 0.7821, 0.5474]], "relaxed_in": "r²SCAN+rVV10", "before_relaxation": {"source": "a calculated one from the Open Quantum Materials Database", "space_group": "P2_1", "cell": {"a": 4.401, "b": 6.864, "c": 6.866, "beta": 92.07}, "sites": [["Ag", "2a", 0.0055, 0, 0.248], ["Y", "2a", 0.2208, 0.4777, 0.2923], ["Te", "2a", 0.2955, 0.1932, 0.9456], ["S", "2a", 0.2568, 0.787, 0.5497]]}}, "notes_on_the_results": {"notes": ["Through its 2 Te and 2 S, Ag shares edges with 4 Y, and corners with 4 Ag (Ag–Te/S–Ag 120 to 128°) and 4 Y. Through its 3 Te and 3 S, Y shares edges with 4 Ag and 2 Y, and corners with 4 Ag and 8 Y (Y–S/Te–Y 127 to 142°).", "The formation energy is relative to fcc Ag, hcp Y (ferromagnetic in r²SCAN+rVV10, unlike the real metal; the moments lower that metal by about 40 meV per Y atom), trigonal Te and orthorhombic S₈.", "The Y₂S₃ in the mixture lies 10 meV per atom below a measured form, which is in space group P2_1/m (COD 4030479).", "No moments survive from a start with parallel spins.", "The band gap is direct, at Γ."], "on_the_method": {"known_error": "On compounds with a large volume per atom in our tests, it missed measured formation enthalpies by 0.06 eV per atom and volumes by 1.7% on average. Its competing phases and elements may have used any of our builds. Put on one zero, their energies agreed within 0.13 meV per atom in nine of ten, but about one magnetic run in fifty ended in another state."}}, "run_times": {"relaxation_and_ground_state": ["The learned potential PET-MAD, first guess at the structure, which DFT may not use (8 atoms): 12 s on 4 vCPUs (AMD EPYC).", "r²SCAN+rVV10 single point, 3 runs (8 atoms): from 9 s (45 k-points) to 38 s (48 k-points, spin-polarised) on 4 vCPUs (Intel Xeon), summing to 72 s.", "r²SCAN+rVV10 relaxation (8 atoms, 48 k-points, 6 steps): 28 s on 4 vCPUs (Intel Xeon).", "r²SCAN+rVV10 single point with band energies (8 atoms, 48 k-points, bands at 102 k-points): 10 s on 16 vCPUs (Intel Xeon).", "r²SCAN+rVV10 single point with band energies, 2 runs (8 atoms, 48 k-points): 6 s (bands at 5 k-points) and 16 s (bands at 10 k-points) on 4 vCPUs.", "r²SCAN+rVV10+SOC single point with band energies (8 atoms, 45 k-points, bands at 13 k-points): 8 s on 16 vCPUs (Intel Xeon).", "Together these used 14 vCPU-minutes."]}}